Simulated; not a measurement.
{"material": "amorphous ErPrO₃ on AlGaAs₂", "family": "amorphous insulators on silicon, germanium and other cubic channels", "design": {"channel": "AlGaAs2", "host": "Pr", "guest": "Er", "share": 0.5, "nitrogen": 0}, "what": "one periodic stack of amorphous ErPrO₃ and AlGaAs₂(001), with two interfaces", "formula": "Al24Er24Ga24Pr24As40O84", "method": "A stack is periodic, with two abrupt interfaces on AlGaAs₂(001), and has no native oxide, interlayer, hydrogen or fixed charge. Both of the channel's faces end in Al and Ga. The insulator has just enough extra anions to take the electrons of the faces' cut bonds. The channel is an unstrained, ordered cell of eight atoms, and not a random alloy. The insulator was melted and quenched between the faces by the learned potential PET-MAD, with every mass set to 25 u, under restraints that keep the channel whole, its back bonds free of anions, the anions apart and the film unpolarised. Then r²SCAN relaxed it for up to about eight steps at one k-point, with the channel's inner planes held, and lined up the two sides by the potentials at their atoms. The insulator's edges are medians over 6 cells of the glass alone, which PET-MAD quenched and r²SCAN relaxed. They are from PBE0 with 1/ε∞ of exact exchange, in one snapshot of PET-MAD's zero-point and 300 K vibrations. The channel's edges are HSE06's at r²SCAN's lattice, with the valence edge raised as spin–orbit coupling raises r²SCAN's. The code is our DFT code, but for the channel's lattice and spin–orbit shift and the glass's ε∞, which are VASP's.", "check_against_measurements": {"summary": "This method failed its check, against internal photoemission from one group on 12 channels and photoemission from seven groups on silicon. Between channels, a change in the insulator's conduction edge over the channel's valence edge was 0.68 eV off (root mean square), where 0.5 was allowed and predicting no change gives 0.70. A change of insulator was 0.69 eV off for electrons, against 0.64, and 0.87 for holes, against 0.92. Without silica, both were about twice as far off as predicting no change. Against internal photoemission, the conduction edges of insulators other than silica lay 0.5 eV too low on silicon, on average, and 0.5 eV too high on germanium. Barriers for holes were 0.7 eV too high on average, and Al₂O₃'s and HfO₂'s on silicon 0.9 to 2.3 eV too high. Nine of the alloy channels weren't compared, SiGe among them. The channel's gap, which the barrier for electrons subtracts, is unchecked, as are the density, the permittivity and the bonds.", "properties": {}}, "known_limit": "Where our DFT code holds a lanthanide's 4f shell in the core, it uses pslibrary's PAW files with an added f projector. That projector was set by agreement with VASP, so a repeat in VASP isn't wholly independent.", "caveats": ["The potential feels no long-range field, and it sets where the ions near the interface end up, and so the interface's dipole. Melting eight pairs again in r²SCAN moved their mean barriers by up to 0.7 eV, and the standard errors leave that out.", "A stack has a gap if r²SCAN gives it over 0.3 eV at its one k-point. The others are averaged in, and the mean is unsound if they are the majority.", "The learned potential treated Er as Y. DFT has Er with its 4f shell in the core, so the edges leave out any 4f levels.", "The learned potential treated Pr as La. DFT has Pr with its 4f shell in the core, so the edges leave out any 4f levels.", "By our own rule, a cell is partly crystallised if its cations' strongest Bragg peak is over half a perfect crystal's. Glassy ones have 0.15 to 0.4 of it, and some lie between.", "The hybrid's gaps of these glasses can miss those of real films by about 2 eV either way. Silica's is 9.9 eV against a measured 8.9 (Afanas'ev and Stesmans, 2000)."], "this_stack": {"electron_barrier_ev": 1.093, "hole_barrier_ev": 2.363, "r2scan_gap_at_one_k_point_ev": 1.971}, "mean_of_all_stacks": {"electron_barrier_ev": 1.055, "hole_barrier_ev": 2.4, "percent_with_a_gap": 100.0}, "partly_crystallised": false, "strongest_bragg_peak_of_the_cations": 0.215, "mean_atom_of_the_channel_faces": {"bonds_to_insulator_anions": 2.0, "bonds_to_insulator_cations": 0.0, "bonds_along_the_face": 0.0, "share_with_under_four_bonds": 0.0}, "largest_force_left_ev_angstrom": 0.153, "quench_ps": 13.8, "structure_from_learned_potential": {"lattice_angstrom": [[11.347, 0.0, 0.0], [0.0, 11.347, 0.0], [0.0, 0.0, 32.517]], "sites_fractional": [["Al", 0.0138, 0.9673, 0.4445], ["Ga", 0.2658, 0.2692, 0.4343], ["Al", 0.9776, 0.4759, 0.4458], ["Ga", 0.2674, 0.7556, 0.4305], ["Al", 0.4835, 0.9727, 0.4356], ["Ga", 0.7686, 0.2558, 0.4366], ["Al", 0.4781, 0.4827, 0.4445], ["Ga", 0.7684, 0.7869, 0.4395], ["As", 0.1203, 0.3806, 0.3957], ["As", 0.3835, 0.1276, 0.3931], ["As", 0.1276, 0.8704, 0.3905], ["As", 0.3848, 0.6157, 0.3928], ["As", 0.6219, 0.3737, 0.398], ["As", 0.8929, 0.1173, 0.3984], ["As", 0.6306, 0.8799, 0.392], ["As", 0.8747, 0.6259, 0.4002], ["Al", 0.0021, 0.2491, 0.351], ["Ga", 0.2519, 0.0034, 0.3491], ["Al", 0.9959, 0.745, 0.3502], ["Ga", 0.2489, 0.4996, 0.3496], ["Al", 0.505, 0.253, 0.3494], ["Ga", 0.7584, 0.0074, 0.3501], ["Al", 0.5035, 0.7494, 0.3492], ["Ga", 0.7485, 0.5029, 0.3528], ["As", 0.1246, 0.125, 0.3053], ["As", 0.3754, 0.375, 0.3053], ["As", 0.1246, 0.625, 0.3053], ["As", 0.3754, 0.875, 0.3053], ["As", 0.6246, 0.125, 0.3053], ["As", 0.8754, 0.375, 0.3053], ["As", 0.6246, 0.625, 0.3053], ["As", 0.8754, 0.875, 0.3053], ["Al", 0.0, 0.0, 0.2617], ["Ga", 0.25, 0.25, 0.2617], ["Al", 0.0, 0.5, 0.2617], ["Ga", 0.25, 0.75, 0.2617], ["Al", 0.5, 0.0, 0.2617], ["Ga", 0.75, 0.25, 0.2617], ["Al", 0.5, 0.5, 0.2617], ["Ga", 0.75, 0.75, 0.2617], ["As", 0.1246, 0.375, 0.2181], ["As", 0.3754, 0.125, 0.2181], ["As", 0.1246, 0.875, 0.2181], ["As", 0.3754, 0.625, 0.2181], ["As", 0.6246, 0.375, 0.2181], ["As", 0.8754, 0.125, 0.2181], ["As", 0.6246, 0.875, 0.2181], ["As", 0.8754, 0.625, 0.2181], ["Al", 0.0, 0.25, 0.1745], ["Ga", 0.25, 0.0, 0.1745], ["Al", 0.0, 0.75, 0.1745], ["Ga", 0.25, 0.5, 0.1745], ["Al", 0.5, 0.25, 0.1745], ["Ga", 0.75, 0.0, 0.1745], ["Al", 0.5, 0.75, 0.1745], ["Ga", 0.75, 0.5, 0.1745], ["As", 0.1246, 0.125, 0.1309], ["As", 0.3754, 0.375, 0.1309], ["As", 0.1246, 0.625, 0.1309], ["As", 0.3754, 0.875, 0.1309], ["As", 0.6246, 0.125, 0.1309], ["As", 0.8754, 0.375, 0.1309], ["As", 0.6246, 0.625, 0.1309], ["As", 0.8754, 0.875, 0.1309], ["Al", 0.0051, 0.9955, 0.084], ["Ga", 0.247, 0.2564, 0.0884], ["Al", 0.9969, 0.5033, 0.086], ["Ga", 0.2469, 0.7576, 0.0848], ["Al", 0.4957, 0.0032, 0.0892], ["Ga", 0.7537, 0.2518, 0.0856], ["Al", 0.4973, 0.5021, 0.0878], ["Ga", 0.7463, 0.7566, 0.0866], ["As", 0.1271, 0.3798, 0.043], ["As", 0.378, 0.1351, 0.048], ["As", 0.132, 0.8822, 0.0339], ["As", 0.3734, 0.6259, 0.0437], ["As", 0.6311, 0.394, 0.0415], ["As", 0.8828, 0.1222, 0.0379], ["As", 0.6084, 0.8774, 0.0445], ["As", 0.8841, 0.6446, 0.0427], ["Al", 0.0448, 0.2321, 0.9964], ["Ga", 0.2594, 0.035, 0.9966], ["Al", 0.0187, 0.7366, 0.9892], ["Ga", 0.2313, 0.5283, 0.9991], ["Al", 0.5138, 0.2439, 0.0049], ["Ga", 0.7195, 0.0112, 0.0016], ["Al", 0.5057, 0.7323, 0.9979], ["Ga", 0.736, 0.5569, 0.9998], ["O", 0.1041, 0.9607, 0.4882], ["O", 0.9099, 0.5481, 0.6469], ["O", 0.002, 0.2467, 0.8039], ["Pr", 0.7728, 0.9758, 0.5231], ["O", 0.7949, 0.7798, 0.6515], ["Pr", 0.1082, 0.429, 0.8041], ["O", 0.7459, 0.0988, 0.6705], ["O", 0.7816, 0.2677, 0.6018], ["Pr", 0.7953, 0.3781, 0.6615], ["O", 0.6032, 0.1273, 0.8509], ["Pr", 0.8107, 0.3286, 0.5301], ["O", 0.2485, 0.1805, 0.4812], ["O", 0.7659, 0.0607, 0.7895], ["O", 0.6013, 0.3002, 0.6791], ["O", 0.6953, 0.3553, 0.8265], ["O", 0.4362, 0.7113, 0.6524], ["O", 0.6534, 0.6257, 0.799], ["Pr", 0.2741, 0.286, 0.9247], ["O", 0.1487, 0.1496, 0.6069], ["Pr", 0.4748, 0.2108, 0.5018], ["Pr", 0.9268, 0.1182, 0.6107], ["Pr", 0.4183, 0.9688, 0.7211], ["Er", 0.3323, 0.2775, 0.7418], ["Er", 0.0586, 0.5294, 0.5957], ["O", 0.9325, 0.6592, 0.57], ["O", 0.4544, 0.2706, 0.9569], ["O", 0.1851, 0.5845, 0.6408], ["Pr", 0.1596, 0.123, 0.8368], ["Er", 0.6149, 0.7363, 0.7417], ["Er", 0.7171, 0.4557, 0.7696], ["O", 0.3874, 0.5915, 0.5553], ["Pr", 0.2477, 0.6584, 0.7067], ["O", 0.528, 0.5527, 0.4884], ["O", 0.6946, 0.8008, 0.4905], ["O", 0.5325, 0.9052, 0.8894], ["Pr", 0.8127, 0.1968, 0.8443], ["O", 0.9518, 0.7758, 0.9432], ["O", 0.3435, 0.385, 0.6856], ["O", 0.2765, 0.2983, 0.8056], ["O", 0.9279, 0.9106, 0.5626], ["O", 0.493, 0.8524, 0.7792], ["Er", 0.8403, 0.6738, 0.8205], ["O", 0.1807, 0.9157, 0.875], ["O", 0.3509, 0.8679, 0.5605], ["O", 0.6368, 0.1563, 0.9899], ["O", 0.2625, 0.8443, 0.7342], ["O", 0.5013, 0.015, 0.4872], ["Pr", 0.507, 0.749, 0.5124], ["Er", 0.7658, 0.6308, 0.5995], ["O", 0.9605, 0.042, 0.8542], ["O", 0.7839, 0.8308, 0.8619], ["Pr", 0.4361, 0.5692, 0.8032], ["O", 0.1307, 0.9855, 0.7875], ["O", 0.6328, 0.5012, 0.6236], ["Pr", 0.212, 0.7991, 0.8096], ["O", 0.5032, 0.3902, 0.7696], ["O", 0.3301, 0.1126, 0.5497], ["O", 0.2044, 0.8673, 0.6384], ["Er", 0.4768, 0.2685, 0.8286], ["O", 0.9701, 0.3094, 0.9581], ["O", 0.3771, 0.8679, 0.4497], ["Pr", 0.5096, 0.5014, 0.6803], ["Er", 0.7814, 0.2906, 0.9694], ["O", 0.0491, 0.5412, 0.4871], ["Er", 0.3057, 0.7098, 0.6014], ["O", 0.3655, 0.3859, 0.4631], ["O", 0.4502, 0.6294, 0.7356], ["O", 0.471, 0.4316, 0.8673], ["O", 0.895, 0.8795, 0.4613], ["O", 0.8045, 0.3094, 0.7349], ["O", 0.9624, 0.1908, 0.5434], ["Er", 0.3494, 0.8689, 0.9076], ["O", 0.8651, 0.5367, 0.8683], ["O", 0.0438, 0.7605, 0.701], ["Pr", 0.6178, 0.9391, 0.8241], ["Er", 0.4186, 0.5831, 0.9094], ["Pr", 0.008, 0.8014, 0.6217], ["Er", 0.687, 0.4586, 0.8849], ["Pr", 0.9978, 0.4942, 0.9215], ["O", 0.1184, 0.3901, 0.8788], ["O", 0.007, 0.7832, 0.827], ["O", 0.7027, 0.1973, 0.4862], ["O", 0.9752, 0.9688, 0.6553], ["O", 0.9011, 0.5486, 0.7702], ["O", 0.4639, 0.136, 0.7615], ["Pr", 0.5831, 0.8569, 0.6288], ["Er", 0.1519, 0.2158, 0.5413], ["O", 0.2292, 0.6005, 0.7817], ["O", 0.9792, 0.2671, 0.6654], ["O", 0.1597, 0.153, 0.9743], ["O", 0.2302, 0.7163, 0.4841], ["O", 0.3574, 0.0091, 0.9525], ["Pr", 0.5485, 0.1043, 0.9202], ["Er", 0.5547, 0.4923, 0.5601], ["O", 0.7234, 0.2664, 0.9093], ["O", 0.8747, 0.3685, 0.4594], ["O", 0.545, 0.3015, 0.558], ["O", 0.7128, 0.9648, 0.9479], ["Er", 0.6761, 0.7903, 0.9186], ["O", 0.1366, 0.3415, 0.7332], ["Pr", 0.1796, 0.2979, 0.6581], ["O", 0.2927, 0.4802, 0.9492], ["Er", 0.8901, 0.6484, 0.7102], ["O", 0.3422, 0.7003, 0.8636], ["O", 0.8143, 0.8028, 0.7546], ["O", 0.4578, 0.0254, 0.644], ["Er", 0.9802, 0.2278, 0.7355], ["O", 0.6025, 0.6248, 0.896], ["O", 0.783, 0.477, 0.9519], ["Er", 0.2398, 0.5387, 0.5136], ["Pr", 0.5959, 0.1777, 0.617], ["Pr", 0.0191, 0.7473, 0.5117], ["O", 0.164, 0.4001, 0.5592], ["O", 0.6403, 0.6749, 0.9805], ["Er", 0.8156, 0.9344, 0.6947], ["O", 0.1539, 0.6631, 0.5602], ["O", 0.741, 0.5048, 0.5479], ["O", 0.3579, 0.1707, 0.8749], ["O", 0.9566, 0.0339, 0.7321], ["Er", 0.9304, 0.9496, 0.7913], ["Er", 0.2908, 0.9679, 0.5035], ["Er", 0.9862, 0.8768, 0.8868], ["O", 0.6705, 0.0121, 0.5818], ["O", 0.2423, 0.1191, 0.7001], ["Er", 0.2963, 0.0143, 0.6079], ["O", 0.4269, 0.7448, 0.9521], ["Er", 0.121, 0.9542, 0.7044], ["Pr", 0.6547, 0.1697, 0.7305], ["O", 0.607, 0.724, 0.5737], ["O", 0.701, 0.5682, 0.7118], ["O", 0.1046, 0.613, 0.9771], ["O", 0.6141, 0.901, 0.7034]]}, "structure_after_r2scan": {"lattice_angstrom": [[11.347, 0.0, 0.0], [0.0, 11.347, 0.0], [0.0, 0.0, 32.517]], "sites_fractional": [["Al", 0.0141, 0.961, 0.4442], ["Ga", 0.2613, 0.2688, 0.4346], ["Al", 0.9678, 0.4753, 0.4477], ["Ga", 0.2659, 0.7513, 0.4315], ["Al", 0.4771, 0.9711, 0.4357], ["Ga", 0.767, 0.2517, 0.437], ["Al", 0.478, 0.4828, 0.4444], ["Ga", 0.7635, 0.786, 0.4404], ["As", 0.1157, 0.3819, 0.3969], ["As", 0.3774, 0.1262, 0.3931], ["As", 0.128, 0.8662, 0.3904], ["As", 0.384, 0.6143, 0.3926], ["As", 0.6216, 0.371, 0.398], ["As", 0.8923, 0.1144, 0.3987], ["As", 0.6278, 0.8809, 0.3921], ["As", 0.8687, 0.6246, 0.4006], ["Al", 0.0016, 0.2484, 0.3515], ["Ga", 0.2498, 0.001, 0.3489], ["Al", 0.9936, 0.7424, 0.3508], ["Ga", 0.247, 0.4983, 0.3501], ["Al", 0.503, 0.2508, 0.3499], ["Ga", 0.7569, 0.0062, 0.3502], ["Al", 0.5028, 0.7489, 0.3495], ["Ga", 0.7465, 0.501, 0.3528], ["As", 0.1246, 0.125, 0.3053], ["As", 0.3754, 0.375, 0.3053], ["As", 0.1246, 0.625, 0.3053], ["As", 0.3754, 0.875, 0.3053], ["As", 0.6246, 0.125, 0.3053], ["As", 0.8754, 0.375, 0.3053], ["As", 0.6246, 0.625, 0.3053], ["As", 0.8754, 0.875, 0.3053], ["Al", 0.0, 0.0, 0.2617], ["Ga", 0.25, 0.25, 0.2617], ["Al", 0.0, 0.5, 0.2617], ["Ga", 0.25, 0.75, 0.2617], ["Al", 0.5, 0.0, 0.2617], ["Ga", 0.75, 0.25, 0.2617], ["Al", 0.5, 0.5, 0.2617], ["Ga", 0.75, 0.75, 0.2617], ["As", 0.1246, 0.375, 0.2181], ["As", 0.3754, 0.125, 0.2181], ["As", 0.1246, 0.875, 0.2181], ["As", 0.3754, 0.625, 0.2181], ["As", 0.6246, 0.375, 0.2181], ["As", 0.8754, 0.125, 0.2181], ["As", 0.6246, 0.875, 0.2181], ["As", 0.8754, 0.625, 0.2181], ["Al", 0.0, 0.25, 0.1745], ["Ga", 0.25, 0.0, 0.1745], ["Al", 0.0, 0.75, 0.1745], ["Ga", 0.25, 0.5, 0.1745], ["Al", 0.5, 0.25, 0.1745], ["Ga", 0.75, 0.0, 0.1745], ["Al", 0.5, 0.75, 0.1745], ["Ga", 0.75, 0.5, 0.1745], ["As", 0.1246, 0.125, 0.1309], ["As", 0.3754, 0.375, 0.1309], ["As", 0.1246, 0.625, 0.1309], ["As", 0.3754, 0.875, 0.1309], ["As", 0.6246, 0.125, 0.1309], ["As", 0.8754, 0.375, 0.1309], ["As", 0.6246, 0.625, 0.1309], ["As", 0.8754, 0.875, 0.1309], ["Al", 0.0035, 0.995, 0.0831], ["Ga", 0.2485, 0.2541, 0.0883], ["Al", 0.9962, 0.5027, 0.0856], ["Ga", 0.2471, 0.7564, 0.0846], ["Al", 0.4967, 0.0013, 0.088], ["Ga", 0.7529, 0.2504, 0.0843], ["Al", 0.497, 0.5015, 0.0867], ["Ga", 0.7462, 0.7552, 0.0859], ["As", 0.1239, 0.3736, 0.0435], ["As", 0.3777, 0.1328, 0.0464], ["As", 0.1302, 0.8783, 0.0337], ["As", 0.3699, 0.6229, 0.0424], ["As", 0.6271, 0.389, 0.0396], ["As", 0.8771, 0.1163, 0.0358], ["As", 0.6044, 0.8694, 0.0427], ["As", 0.8804, 0.6409, 0.0412], ["Al", 0.0407, 0.2272, 0.9964], ["Ga", 0.2573, 0.0305, 0.9955], ["Al", 0.0187, 0.7299, 0.9886], ["Ga", 0.2274, 0.5188, 0.9991], ["Al", 0.5104, 0.2395, 0.001], ["Ga", 0.7086, 0.0025, 0.9975], ["Al", 0.5016, 0.7238, 0.9947], ["Ga", 0.7318, 0.5508, 0.9979], ["O", 0.1055, 0.9568, 0.4876], ["O", 0.8992, 0.5358, 0.6464], ["O", 0.9797, 0.2318, 0.8043], ["Pr", 0.7778, 0.979, 0.5196], ["O", 0.7908, 0.7684, 0.6505], ["Pr", 0.1018, 0.4063, 0.8038], ["O", 0.7261, 0.0639, 0.6655], ["O", 0.7732, 0.2557, 0.6024], ["Pr", 0.784, 0.3673, 0.6613], ["O", 0.5798, 0.1244, 0.8496], ["Pr", 0.7925, 0.3153, 0.5315], ["O", 0.2415, 0.1841, 0.4826], ["O", 0.7464, 0.0455, 0.7872], ["O", 0.5882, 0.2836, 0.6756], ["O", 0.699, 0.3599, 0.8269], ["O", 0.4034, 0.6664, 0.654], ["O", 0.6422, 0.6102, 0.7964], ["Pr", 0.2588, 0.2811, 0.9229], ["O", 0.1368, 0.1362, 0.6046], ["Pr", 0.4595, 0.2136, 0.5023], ["Pr", 0.9144, 0.0999, 0.61], ["Pr", 0.406, 0.9444, 0.7152], ["Er", 0.3241, 0.2604, 0.7407], ["Er", 0.0472, 0.5222, 0.5938], ["O", 0.9285, 0.6569, 0.5717], ["O", 0.4447, 0.2575, 0.9535], ["O", 0.1567, 0.5973, 0.6385], ["Pr", 0.1392, 0.0995, 0.8347], ["Er", 0.6033, 0.7191, 0.7401], ["Er", 0.7134, 0.4435, 0.7683], ["O", 0.3821, 0.586, 0.5539], ["Pr", 0.2449, 0.6384, 0.7041], ["O", 0.5277, 0.5548, 0.488], ["O", 0.6846, 0.8106, 0.4898], ["O", 0.5071, 0.8935, 0.885], ["Pr", 0.7919, 0.1834, 0.8419], ["O", 0.9618, 0.7656, 0.9407], ["O", 0.3224, 0.378, 0.6866], ["O", 0.2564, 0.2615, 0.8032], ["O", 0.9272, 0.9083, 0.5634], ["O", 0.4856, 0.836, 0.7755], ["Er", 0.8233, 0.6625, 0.8186], ["O", 0.1645, 0.8986, 0.8715], ["O", 0.3426, 0.8634, 0.5587], ["O", 0.633, 0.1508, 0.9854], ["O", 0.2487, 0.8243, 0.7337], ["O", 0.4852, 0.0201, 0.4866], ["Pr", 0.4978, 0.7467, 0.5137], ["Er", 0.7618, 0.6217, 0.6002], ["O", 0.9409, 0.0233, 0.8524], ["O", 0.7553, 0.8162, 0.8573], ["Pr", 0.4285, 0.5557, 0.803], ["O", 0.1089, 0.9647, 0.7832], ["O", 0.6269, 0.4917, 0.6226], ["Pr", 0.1916, 0.7765, 0.8068], ["O", 0.4724, 0.3663, 0.7723], ["O", 0.3257, 0.1121, 0.5507], ["O", 0.2052, 0.8555, 0.6361], ["Er", 0.4423, 0.2558, 0.8304], ["O", 0.9682, 0.3059, 0.9579], ["O", 0.3761, 0.8616, 0.4518], ["Pr", 0.4983, 0.4856, 0.6786], ["Er", 0.78, 0.2822, 0.9667], ["O", 0.0405, 0.5441, 0.4877], ["Er", 0.2967, 0.7011, 0.6008], ["O", 0.3678, 0.3817, 0.4623], ["O", 0.445, 0.6102, 0.7344], ["O", 0.4236, 0.4167, 0.8643], ["O", 0.8965, 0.8716, 0.4616], ["O", 0.7856, 0.2927, 0.7339], ["O", 0.9501, 0.1827, 0.5425], ["Er", 0.332, 0.8545, 0.9051], ["O", 0.8582, 0.5423, 0.8696], ["O", 0.0235, 0.7544, 0.7015], ["Pr", 0.5983, 0.9322, 0.8215], ["Er", 0.4021, 0.5688, 0.9062], ["Pr", 0.0085, 0.7884, 0.6242], ["Er", 0.6961, 0.4523, 0.8851], ["Pr", 0.9927, 0.4926, 0.9224], ["O", 0.111, 0.3867, 0.8781], ["O", 0.9872, 0.7693, 0.8247], ["O", 0.6982, 0.1849, 0.4847], ["O", 0.9697, 0.9586, 0.6578], ["O", 0.8852, 0.5352, 0.7687], ["O", 0.4521, 0.1128, 0.7521], ["Pr", 0.5993, 0.8668, 0.6252], ["Er", 0.1382, 0.21, 0.5417], ["O", 0.2186, 0.5785, 0.7809], ["O", 0.9604, 0.2472, 0.6675], ["O", 0.1574, 0.1503, 0.9736], ["O", 0.2261, 0.7073, 0.4839], ["O", 0.3486, 0.9899, 0.9511], ["Pr", 0.529, 0.0879, 0.9192], ["Er", 0.5542, 0.4945, 0.5597], ["O", 0.7285, 0.261, 0.9069], ["O", 0.8676, 0.3653, 0.4615], ["O", 0.5519, 0.3041, 0.5553], ["O", 0.6852, 0.9468, 0.9448], ["Er", 0.6419, 0.7769, 0.9133], ["O", 0.1215, 0.3129, 0.7341], ["Pr", 0.1619, 0.2679, 0.6612], ["O", 0.288, 0.4733, 0.9491], ["Er", 0.8777, 0.6348, 0.7089], ["O", 0.3264, 0.6887, 0.8617], ["O", 0.8011, 0.7869, 0.7529], ["O", 0.4518, 0.0132, 0.6399], ["Er", 0.959, 0.2127, 0.7367], ["O", 0.5846, 0.6023, 0.8916], ["O", 0.7801, 0.4675, 0.9507], ["Er", 0.2309, 0.5347, 0.5145], ["Pr", 0.5855, 0.1731, 0.613], ["Pr", 0.0208, 0.7475, 0.5134], ["O", 0.1509, 0.3931, 0.5575], ["O", 0.636, 0.6665, 0.9766], ["Er", 0.8108, 0.9151, 0.6943], ["O", 0.1501, 0.651, 0.5594], ["O", 0.7399, 0.5006, 0.5486], ["O", 0.3302, 0.1514, 0.8744], ["O", 0.9369, 0.0222, 0.7329], ["Er", 0.909, 0.934, 0.7905], ["Er", 0.2907, 0.9711, 0.5039], ["Er", 0.975, 0.8597, 0.8836], ["O", 0.6728, 0.0102, 0.579], ["O", 0.2313, 0.0964, 0.6966], ["Er", 0.2876, 0.0047, 0.6067], ["O", 0.4285, 0.7345, 0.947], ["Er", 0.1057, 0.9398, 0.7086], ["Pr", 0.6415, 0.1463, 0.7252], ["O", 0.6011, 0.7145, 0.5755], ["O", 0.6923, 0.5505, 0.7102], ["O", 0.0998, 0.6023, 0.9771], ["O", 0.6029, 0.8761, 0.6996]]}, "definitions": "The barrier for holes is the channel's valence edge less the insulator's, and that for electrons is the insulator's conduction edge less the channel's. By our own rule, the glass's valence edge passes over one filled level for every 20 anions, which in oxides usually puts it 0.2 to 0.7 eV under the highest, and with nitrogen can put it further. Its conduction edge passes over up to as many empty levels that are spread over fewer than ten atoms.", "run_times": ["r²SCAN and HSE06 on the channel's crystal in our DFT code (8 atoms): 41 s on 16 vCPUs (AMD EPYC).", "melt, quench and vibrations of the glass with PET-MAD, 6 runs (95 atoms): 761 to 2,011 s each on 4 vCPUs (AMD EPYC, Intel Xeon).", "r²SCAN relaxation of the glass in our DFT code, 6 runs (95 atoms): 134 to 705 s each on 16 vCPUs (AMD EPYC, Intel Xeon).", "levels of the glass in our DFT code, once with HSE06 and twice with dielectric-dependent PBE0, 6 runs (95 atoms): 256 to 646 s each on 16 vCPUs (AMD EPYC, Intel Xeon).", "melt and quench of the insulator on the channel with PET-MAD, 10 runs (220 atoms): 600 to 1,286 s each on 16 vCPUs (AMD EPYC, Intel Xeon).", "r²SCAN relaxation of the stack in our DFT code, 10 runs (220 atoms): 329 to 765 s each on 16 vCPUs (AMD EPYC, Intel Xeon)."]}